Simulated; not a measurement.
{"formula": "Mg3Fe2O7", "space_group": "Cmc2_1", "property": "phonon spectrum", "method": {"name": "harmonic phonons by finite displacements in r²SCAN+U", "program": "The DFT code for the forces and phonopy 4.13 for the interpolation, with our own scripts for the force constants and sums", "known_error": "In our tests of r²SCAN on magnetic insulators, mostly with a U, the highest optical frequency at Γ, without any longitudinal shift, was typically 1% from the measured one and at worst 35% (17 crystals), and the entropy, which lacks the spins' part, up to 22% too low (4)."}, "notes": ["The force constants are from frozen waves at 8 distinct wavevectors, on a superlattice that is at least 10 Å across.", "Its magnetic state has less symmetry than its space group, as has any distortion that comes with it, which can split modes, and where it makes two kinds of one named point, the softer is listed.", "The LO–TO splitting is from Born charges and ε∞ found by perturbation theory with PBEsol+U, on the crystal as relaxed in PBEsol+U, with a U of 3.5 eV on Fe, so the longitudinal modes and the highest frequency are less sure than the rest.", "The optical frequencies at Γ are without the shift of the longitudinal modes.", "The sums over the modes are given whether or not the crystal survives to each temperature, and leave out anharmonicity, thermal expansion and the spins' part.", "An instability between the calculated wavevectors could be missed, as could a weak one to a uniform strain.", "The Debye temperature is that of a Debye spectrum with the same mean frequency, and can lie far from the usual one, which rests on the sound waves.", "The dispersion's lines are in the reciprocal axes of the conventional cell, and run from Γ up to the wave that doubles the primitive cell. A point with * is interpolated, which is least sure for the lowest branches, and can make a real mode imaginary. At ζ = 0 the longitudinal modes have their shift for that direction. The moments make some equivalent directions unlike. Each line is only one of those, and its indices don't say which.", "Wavevectors q are in the reciprocal axes of the conventional cell.", "The remaining notes are on the crystal's structure and ground state.", "In our tests on oxides, the gap in r²SCAN with a U missed measured ones by 0.5 eV on average, and was about as often too wide as too narrow.", "r²SCAN+U can choose the wrong magnetic order, or give one to a crystal that really has none."], "structure": {"cell": {"a": 17.212, "b": 5.037, "c": 5.397}, "sites": [["Mg", "4a", 0, 0.2392, 0], ["Mg", "8b", 0.1912, 0.2436, 0.1574], ["Fe", "8b", 0.1047, 0.248, 0.579], ["O", "4a", 0, 0.378, 0.6278], ["O", "8b", 0.0783, 0.0613, 0.2384], ["O", "8b", 0.1324, 0.4535, 0.8868], ["O", "8b", 0.2056, 0.129, 0.528]], "relaxed_in": "r²SCAN+U (U = 2.5 eV on Fe)", "starting_structure": "a calculated one from the Alexandria database"}, "values": {"has_imaginary_modes": false, "highest_frequency_cm-1": 702, "optical_frequencies_at_gamma_cm-1": [96, 122, 136, 166, 183, 187, 192, 204, 205, 213, 224, 234, 236, 241, 247, 261, 267, 273, 291, 295, 295, 297, 300, 301, 310, 328, 330, 340, 341, 348, 351, 359, 361, 381, 381, 381, 385, 386, 390, 401, 403, 416, 431, 431, 433, 441, 456, 469, 470, 501, 503, 503, 511, 516, 525, 525, 526, 540, 562, 566, 568, 586, 587, 596, 598, 599, 627, 629, 657], "highest_longitudinal_frequency_at_gamma_cm-1": 692, "frequencies_at_zone_boundary_cm-1": {"q = (1, 0, 0)": [71, 72, 77, 90, 141, 141, 163, 166, 166, 173, 203, 205, 211, 220, 232, 247, 250, 255, 259, 265, 284, 291, 293, 296, 299, 300, 302, 320, 325, 326, 330, 334, 335, 357, 366, 367, 373, 382, 389, 392, 396, 401, 410, 412, 412, 425, 428, 444, 444, 456, 478, 481, 498, 500, 503, 514, 514, 520, 525, 535, 546, 563, 563, 579, 584, 590, 602, 611, 611, 622, 670, 680], "q = (1/2, 1/2, 0)": [88, 106, 118, 134, 141, 164, 173, 177, 180, 184, 192, 194, 207, 208, 220, 229, 252, 259, 263, 272, 273, 274, 282, 283, 293, 299, 303, 313, 316, 331, 337, 343, 345, 350, 359, 361, 376, 385, 390, 396, 401, 405, 411, 413, 430, 430, 436, 444, 445, 453, 466, 482, 486, 497, 500, 506, 506, 518, 525, 534, 551, 552, 567, 569, 586, 589, 606, 627, 629, 630, 674, 700], "q = (0, 0, 1/2)": [97, 97, 101, 101, 146, 146, 165, 165, 201, 201, 204, 204, 221, 221, 223, 223, 251, 251, 259, 259, 283, 283, 285, 285, 320, 320, 327, 327, 337, 337, 350, 350, 359, 359, 362, 362, 366, 366, 385, 385, 394, 394, 435, 435, 438, 438, 453, 453, 456, 456, 472, 472, 479, 479, 513, 513, 517, 517, 534, 534, 546, 546, 547, 547, 577, 577, 624, 624, 629, 629, 648, 648], "q = (1, 0, 1/2)": [107, 107, 121, 121, 151, 151, 152, 152, 183, 183, 198, 198, 229, 229, 233, 233, 249, 249, 254, 254, 285, 285, 294, 294, 317, 317, 318, 318, 339, 339, 340, 340, 354, 354, 355, 355, 375, 375, 384, 384, 404, 404, 431, 431, 438, 438, 453, 453, 465, 465, 476, 476, 480, 480, 505, 505, 515, 515, 531, 531, 538, 538, 554, 554, 579, 579, 624, 624, 635, 635, 650, 650], "q = (1/2, 1/2, 1/2)": [118, 118, 139, 139, 170, 170, 180, 180, 185, 185, 196, 196, 207, 207, 211, 211, 238, 238, 259, 259, 277, 277, 284, 284, 292, 292, 306, 306, 309, 309, 341, 341, 354, 354, 357, 357, 370, 370, 394, 394, 409, 409, 424, 424, 434, 434, 448, 448, 457, 457, 475, 475, 480, 480, 510, 510, 519, 519, 535, 535, 562, 562, 577, 577, 588, 588, 602, 602, 620, 620, 632, 632]}, "dispersion_cm-1": {"(ζ, 0, 0)": {"ζ = 0": [0, 0, 0, 107, 122, 136, 166, 187, 192, 196, 204, 205, 213, 224, 236, 236, 241, 247, 264, 267, 273, 291, 295, 297, 297, 300, 310, 311, 328, 330, 340, 341, 348, 351, 359, 361, 381, 381, 382, 386, 390, 401, 403, 411, 416, 431, 433, 435, 441, 469, 470, 477, 501, 503, 503, 511, 516, 525, 525, 536, 540, 562, 566, 568, 587, 596, 598, 599, 624, 629, 657, 687], "ζ = 1/2*": [39, 41, 79, 99, 112, 139, 167, 175, 179, 198, 204, 206, 211, 222, 232, 239, 245, 250, 261, 265, 283, 288, 292, 295, 298, 300, 310, 323, 323, 326, 330, 340, 342, 352, 363, 370, 373, 380, 389, 390, 396, 397, 401, 410, 422, 426, 429, 440, 442, 461, 477, 477, 500, 501, 505, 511, 513, 523, 524, 538, 541, 562, 565, 573, 587, 591, 600, 605, 617, 626, 663, 685], "ζ = 1": [71, 72, 77, 90, 141, 141, 163, 166, 166, 173, 203, 205, 211, 220, 232, 247, 250, 255, 259, 265, 284, 291, 293, 296, 299, 300, 302, 320, 325, 326, 330, 334, 335, 357, 366, 367, 373, 382, 389, 392, 396, 401, 410, 412, 412, 425, 428, 444, 444, 456, 478, 481, 498, 500, 503, 514, 514, 520, 525, 535, 546, 563, 563, 579, 584, 590, 602, 611, 611, 622, 670, 680]}, "(0, ζ, 0)": {"ζ = 0": [0, 0, 0, 96, 122, 136, 166, 183, 192, 196, 205, 208, 213, 224, 234, 241, 244, 261, 266, 267, 273, 291, 295, 295, 297, 300, 301, 320, 328, 330, 340, 348, 350, 351, 359, 362, 381, 381, 381, 385, 386, 392, 401, 403, 416, 431, 431, 441, 456, 456, 469, 490, 503, 503, 511, 514, 516, 525, 526, 536, 551, 562, 567, 568, 586, 587, 596, 598, 599, 627, 657, 692], "ζ = 1/2*": [90, 102, 118, 140, 142, 162, 166, 178, 180, 186, 190, 195, 205, 213, 218, 236, 249, 253, 262, 270, 274, 277, 281, 285, 294, 296, 303, 317, 323, 325, 337, 342, 342, 350, 357, 364, 379, 382, 390, 398, 401, 405, 408, 416, 426, 432, 437, 444, 448, 451, 466, 482, 487, 495, 498, 506, 511, 513, 526, 536, 544, 564, 565, 567, 580, 592, 607, 627, 627, 632, 673, 701], "ζ = 1": [71, 72, 77, 90, 141, 141, 163, 166, 166, 173, 203, 205, 211, 220, 232, 247, 250, 255, 259, 265, 284, 291, 293, 296, 299, 300, 302, 320, 325, 326, 330, 334, 335, 357, 366, 367, 373, 382, 389, 392, 396, 401, 410, 412, 412, 425, 428, 444, 444, 456, 478, 481, 498, 500, 503, 514, 514, 520, 525, 535, 546, 563, 563, 579, 584, 590, 602, 611, 611, 622, 670, 680]}, "(0, 0, ζ)": {"ζ = 0": [0, 0, 0, 96, 122, 137, 166, 183, 187, 192, 204, 205, 213, 229, 234, 236, 247, 248, 261, 268, 273, 291, 295, 295, 298, 301, 305, 310, 328, 330, 341, 344, 348, 359, 361, 371, 381, 381, 385, 386, 389, 390, 403, 415, 429, 431, 433, 441, 451, 456, 469, 470, 501, 503, 505, 516, 516, 525, 526, 540, 545, 562, 566, 568, 586, 587, 596, 599, 627, 629, 645, 659], "ζ = 1/4*": [55, 58, 118, 120, 122, 131, 162, 178, 181, 182, 197, 202, 215, 230, 230, 231, 247, 265, 266, 266, 279, 283, 285, 295, 303, 308, 318, 328, 329, 340, 340, 342, 344, 358, 370, 370, 371, 371, 388, 390, 391, 396, 423, 426, 430, 434, 437, 438, 451, 459, 465, 470, 494, 494, 505, 520, 521, 522, 523, 539, 545, 557, 557, 560, 578, 583, 604, 613, 630, 636, 639, 657], "ζ = 1/2": [97, 97, 101, 101, 146, 146, 165, 165, 201, 201, 204, 204, 221, 221, 223, 223, 251, 251, 259, 259, 283, 283, 285, 285, 320, 320, 327, 327, 337, 337, 350, 350, 359, 359, 362, 362, 366, 366, 385, 385, 394, 394, 435, 435, 438, 438, 453, 453, 456, 456, 472, 472, 479, 479, 513, 513, 517, 517, 534, 534, 546, 546, 547, 547, 577, 577, 624, 624, 629, 629, 648, 648]}}, "density_of_states": {"bin_width_cm-1": 40, "percent_of_modes": [0, 1, 3, 4, 8, 6, 8, 9, 9, 9, 8, 7, 8, 6, 6, 5, 2, 0]}, "mean_frequency_cm-1": 374, "mean_frequency_by_element_cm-1": {"Mg": 301, "Fe": 297, "O": 427}, "debye_temperature_of_the_mean_frequency_K": 717, "widest_gap_cm-1": 0, "zero_point_energy_meV_per_atom": 69.5, "vibrational_free_energy_meV_per_atom": {"50 K": 69, "100 K": 69, "200 K": 62, "298 K": 49, "600 K": -27, "1000 K": -183}, "vibrational_entropy_J_per_K_mol_atoms": {"50 K": 0.5, "100 K": 2.7, "200 K": 9.6, "298 K": 16.3, "600 K": 31.2, "1000 K": 43.3}, "isochoric_heat_capacity_J_per_K_mol_atoms": {"50 K": 1.4, "100 K": 5.8, "200 K": 14.3, "298 K": 18.8, "600 K": 23.1, "1000 K": 24.3}, "isochoric_specific_heat_at_298_K_J_per_g_K": 0.762, "mean_on_site_force_constant_N_per_m": {"Mg": 149, "Fe": 366, "O": 191}, "rms_displacement_along_one_axis_at_298_K_Å": {"Mg": 0.082, "Fe": 0.062, "O": 0.077}, "rms_displacement_along_one_axis_at_0_K_Å": {"Mg": 0.053, "Fe": 0.037, "O": 0.055}, "rms_displacement_by_axis_at_298_K_Å": {"Mg": {"a": 0.088, "b": 0.079, "c": 0.077}, "Fe": {"a": 0.062, "b": 0.06, "c": 0.065}, "O": {"a": 0.078, "b": 0.075, "c": 0.078}}}, "ground_state": {"method": "r²SCAN+U", "program": "dft", "energy_above_hull_meV_per_atom": 103, "magnetic_order": "antiferromagnetic"}, "notes_on_the_results": {"notes": ["The zone's boundary is listed only where a wave doubles the cell. The softest mode there has 44% of its kinetic energy on O, 31% on Fe and 25% on Mg, and moves the atoms mostly along c. O moves furthest.", "The spectrum has no gap wider than 6 cm⁻¹.", "The forces are those of its calculated antiferromagnetic order at 0 K."]}, "run_times": {"this_property": ["r²SCAN+U single point, 139 runs (spin-polarised): from 5 s (48 atoms, 128 k-points) to 10 s (96 atoms, 4×4×4 k-mesh) on one H100 GPU, summing to 18 min.", "r²SCAN+U single point, 186 runs (spin-polarised): from 62 s (48 atoms, 128 k-points) to 16 min (96 atoms, 4×4×4 k-mesh) on 16 vCPUs, summing to 10 h.", "PBEsol+U single point, 3 runs (48 atoms, spin-polarised): from 50 s (24 k-points) to 2.0 min (96 k-points) on 4 vCPUs, summing to 4.3 min.", "PBEsol+U single point (48 atoms, 96 k-points, spin-polarised): 59 s on 16 vCPUs (AMD EPYC).", "PBEsol+U search for the lowest filling of the orbitals (48 atoms, 9 k-points, spin-polarised, light settings): 79 s on 4 vCPUs (AMD EPYC 7R43).", "PBEsol+U relaxation (48 atoms, 36 k-points, spin-polarised, 7 steps): 63 s on 16 vCPUs (AMD EPYC).", "PBEsol+U single point with band energies, 3 runs (48 atoms, 96 k-points, spin-polarised): from 61 s (bands at 11 k-points) to 1.9 min (bands at 112 k-points) on 16 vCPUs, summing to 4.2 min.", "PBEsol+U DFPT permittivity and Born charges with their ground state (48 atoms, 96 k-points, 384-point k-mesh for the field's response in a reduced basis, spin-polarised): 15 min on 32 vCPUs (AMD EPYC).", "phonopy, phonon spectrum and thermal properties from given force constants (24 atoms): 11 s on 4 vCPUs (AMD EPYC).", "phonopy, phonon density of states from given force constants (24 atoms): 9 s on 4 vCPUs (Intel Xeon).", "phonopy, phonon dispersion from given force constants (24 atoms): 3 s on 4 vCPUs (AMD EPYC).", "Together these used 173 vCPU-hours and 18 min of an H100."]}}